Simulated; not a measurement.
{"formula": "PtZnAl2", "space_group": "Cmcm", "property": "optical response and colour of a metal", "method": {"name": "r²SCAN", "program": "dft", "known_error": "In our tests on 21 metals, its reflectance near 633 nm missed the measured one by 4 percentage points in the median, but by 19 to 28 in copper, TiN and AuAl₂, and in an earlier test by 38 in VN."}, "notes": ["The spectrum is that of independent particles, without local fields or spin–orbit coupling. The free electrons' damping isn't calculated, but taken as 0.1 eV. The transitions between bands are smeared by 0.1 eV, and their lifetimes, which would smooth peaks and dips, are left out.", "A reflectance is a flat surface's at normal incidence, and the colour is that of its mirror reflection in daylight. They and ε are means over polarisations. The film is free-standing and has that mean ε, and the sunlight is AM1.5G. The sphere is far smaller than the wavelength, and a value for a range is a mean over photon energy. The dip is the lowest clear local minimum from 390 to 750 nm, and its place is only rough.", "The lowest plasmon is taken as the first energy at which ε₁ rises through zero with an ε₂ under 2, or under 5 if that zero is sharp. The strongest peak of energy loss can lie far higher. Over 8 eV ε₁ often grazes zero, so the plasmon can be many eV wide, and another zero could have counted. Its energy hasn't been tested against measurement."], "values": {"unscreened_plasma_energy_of_free_electrons_eV": 5.36, "least_unscreened_plasma_energy_over_polarisations_eV": 4.85, "polarisation_of_plasmon_and_onset": "along c", "lowest_plasmon_eV": 17.69, "interband_onset_eV": null, "reflectance_percent": {"450 nm": 55, "550 nm": 52, "633 nm": 58, "650 nm": 59}, "permittivity_at_633_nm": {"ε1": -3.2, "ε2": 23}, "dip_in_reflectance": {"wavelength_nm": 520, "reflectance_percent": 51}, "interband_ε2": {"0.5 eV": 48, "0.75 eV": 25, "1 eV": 18, "1.25 eV": 25, "1.5 eV": 32, "2 eV": 22, "3 eV": 18, "5 eV": 7.8}, "plasmonic_quality_−ε1/ε2_at_633_nm": 0.14, "colour_CIELAB": {"L*": 78, "a*": 5, "b*": -1, "C*": 5}, "sunlight_absorbed_by_an_opaque_piece_percent": 40, "daylight_through_a_10_nm_film_percent": 23, "width_of_hyperbolic_range_eV": 0.0, "absorption_of_a_small_sphere_in_water_um2_per_um3": {"400 to 700 nm": 13, "700 to 1350 nm": 4.7}, "mean_interband_ε2_from_800_to_2500_nm": 27}, "structure": {"cell": {"a": 3.244, "b": 9.488, "c": 8.109}, "sites": [["Pt", "4c", 0, 0.2383, 0.25], ["Zn", "4c", 0, 0.9604, 0.25], ["Al", "8f", 0, 0.3641, 0.5377]], "relaxed_in": "r²SCAN", "starting_structure": "a calculated one from the Alexandria database"}, "ground_state": {"method": "r²SCAN", "program": "dft", "energy_above_hull_meV_per_atom": 126, "magnetic_order": "none"}, "notes_on_the_results": {"notes": ["The free electrons' plasma energy is 5.36 eV (5.1 along a, 4.8 along b and 6.1 along c). The plasmon is given for light polarised along c, where the crystal conducts best. That polarisation's ε₁ first rises through zero at 2.28 eV, but with an ε₂ of 15 that is too damped to count as a plasmon. The lowest zero that is sharp, or has little loss, is the plasmon at 17.69 eV.", "Up to 8 eV, the mean ε₂ of the transitions between bands has local peaks of 49 at 0.5 eV and 32 at 1.5 eV. For light polarised along c, the ε₂ of the transitions between bands is already over 1 at 0.3 eV, the lowest energy that is looked at, so no onset is given. A clear window, in which it stays under 1 just above the plasmon, is looked for only where the plasmon lies under 5 eV.", "At 633 nm, by axis, ε is −9.5 + 28i along a, 1.5 + 23i along b and −1.7 + 17i along c. Depending on the polarisation, it reflects 66% along a, 55% along b and 53% along c, a contrast of 13 points.", "The absorption of a small sphere of it in water has no strong, clear peak between 0.5 and 5 eV, but rises to 69 μm² per μm³ by 5 eV. The sphere's plasmon needs ε₁ near −3.5 and a small ε₂.", "From 0.96 eV to 3.53 eV, ε₁ is negative for one polarisation and positive for another. But to count as hyperbolic it has to be larger in size than ε₂ in both, and no such range is 0.05 eV wide. Within that stretch it comes nearest at 1.14 eV, where ε is 13 + 29i along a, 7.6 + 20i along b and −9.4 + 21i along c."]}, "run_times": {"this_property": ["r²SCAN single point with independent-particle optics (8 atoms, 600 k-points, 300-point k-mesh for the optics, 87 bands, k·p interpolation between the k-points): 1.9 min on 4 vCPUs (Intel Xeon)."]}}